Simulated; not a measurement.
{"formula": "CrIr2", "space_group": "Pnma", "property": "orbital make-up of the electronic states", "method": {"name": "r²SCAN, with Löwdin's projections of the states", "program": "our DFT code", "known_error": "In our tests on 61 crystals, our DFT code and VASP agreed within 0.05 eV on a centre and 1 point on a share nine times in ten, but another choice of orbitals often changes a share by 10 to 60% of itself, and typically moves a centre by 0.1 eV, or by 0.3 for an early metal's d and 0.7 for a metal's p."}, "notes": ["Our DFT code projects the states on free atoms' orbitals, made orthogonal by Löwdin's method, and our own script averages over energy, so counts and shares are approximate.", "A shell's centre is the mean energy of the middle 80% of its filled states, over all its element's atoms, and its marks are the means around their 10% and 90% points. Its count includes its share of the bonds, so a formally empty shell has one too.", "Energies are from the Fermi level, and states are counted down to −12 eV, or −17 for Cr 3d. A shell may have gaps between its marks, so its centre is a mean and needn't be a level. Weight in a distant band can pull a mark far out, and the centre too.", "Densities of states are of both spins, and are converged to about 5%, except beside narrow peaks and in dips. Those at the Fermi level are averaged over about 0.1 eV, so beside a steep edge they take in its tail.", "The rest of the states lies in shells that aren't named, such as most elements' outer s, or in no orbital, as between the atoms. Most metals' empty p shells aren't projected on, so their neighbours' counts and shares take in part of that weight.", "These states are calculated without spin–orbit coupling, which would split Ir 5d.", "The remaining notes are on the crystal's structure and ground state.", "r²SCAN puts the magnetic metals Cr, Fe and Co too low in energy beside many of their compounds, so one that has been made can seem unstable, most of all where that element is among its competing phases.", "r²SCAN can give a metal moments that are too large, or that the real one lacks, and can choose the wrong order."], "values": {"filled_shells": {"Cr 3d": {"electrons_per_atom": 5.0, "centre_eV": -2.25, "lower_mark_eV": -5.6, "upper_mark_eV": -0.5}, "Ir 5d": {"electrons_per_atom": 7.8, "centre_eV": -3.82, "lower_mark_eV": -6.4, "upper_mark_eV": -1.0}}, "states_at_the_fermi_level_per_eV_per_atom": 0.42, "mean_states_per_eV_per_atom_in_ranges_from_the_fermi_level": {"−1.5 to 0 eV": 1.05, "−0.3 to 0 eV": 0.68, "0 to 0.3 eV": 0.56, "0 to 1.5 eV": 0.94}, "shares_at_the_fermi_level_percent": {"Ir 5d": 59, "Cr 3d": 30, "the rest": 11}, "states_at_the_fermi_level_per_eV_per_atom_of_its_element": {"Cr 3d": 0.38, "Ir 5d": 0.37}}, "structure": {"cell": {"a": 4.707, "b": 4.269, "c": 8.119}, "sites": [["Cr", "4c", 0.1676, 0.25, 0.1642], ["Ir", "4c", 0.1606, 0.25, 0.8324], ["Ir", "4c", 0.1642, 0.25, 0.4978]], "relaxed_in": "r²SCAN", "starting_structure": "a calculated one from the Alexandria database"}, "ground_state": {"method": "r²SCAN", "program": "our DFT code", "energy_above_hull_meV_per_atom": 71, "magnetic_order": "antiferromagnetic"}, "notes_on_the_results": {"notes": ["Within 1.5 eV of the Fermi level the density of states, per eV and atom and averaged over about 0.1 eV, is highest (1.44) at −0.75 eV. Within 1.5 eV of the Fermi level it is lowest (0.41) at +0.05 eV."]}, "run_times": {"this_property": ["Our DFT code, r²SCAN single point with density of states (12 atoms, 320 k-points, 1,680-point k-mesh for the density of states, spin-polarised): 3.0 min on 16 vCPUs (AMD EPYC)."]}}